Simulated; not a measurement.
{"property": "formation energy of a set of charged defects, by several methods", "host": "CsBr", "host_structure": "CsCl-type", "defect": "Schottky pair", "definition": "The energy to make a vacancy of Cs and one of Br, whose ions go to extend the crystal, with the defects far apart and fully charged.", "in_every_method": "The structures are r²SCAN's, in fixed supercells on the host's r²SCAN lattice, and the other methods' values are at those. A method shares the doubts of those that it builds on. There is no zero-point, thermal or spin–orbit term, and the two functionals have no added dispersion term. The supercells have no spin polarisation.", "check_against_measurements": "The measured energies were of five alkali halides and three fluorite-type fluorides, and are themselves unsure by 0.1 to 0.3 eV. None was of doubly charged defects, for which the error from the cell's size is likely to be several times as large.", "methods": [{"method": "r²SCAN", "program": "dft", "how": "Plane-wave PAW DFT at 520 eV, in 250 sites. The structures were relaxed with Γ alone, and the value is from single points with one mean-value k-point. It includes 0.26 eV for the periodic images, as point charges in r²SCAN's static permittivity of 7.2.", "known_error": "It missed 8 measured pair energies of halides by 0.20 eV on average (at worst 0.31 too low).", "formation_energy_eV": 1.33}, {"method": "HSE06", "program": "dft", "how": "r²SCAN's value, plus the change from r²SCAN to HSE06 in self-consistent single points, in 54 sites at 520 eV with one mean-value k-point.", "known_error": "It missed 8 measured pair energies of halides by 0.32 eV on average (at worst 0.52 too low).", "formation_energy_eV": 1.04}, {"method": "RPA+ on r²SCAN's orbitals", "program": "dft", "how": "r²SCAN's value, plus the change from r²SCAN to exact exchange with random-phase correlation and a local short-range correction, evaluated once on r²SCAN's orbitals. That is for the whole cell of 54 sites at 500 eV, without the cores' correlation, at the one k-point (½, ½, 0).", "known_error": "It missed 8 measured pair energies of halides by 0.12 eV on average (at worst 0.31 too high).", "formation_energy_eV": 1.49, "each_run_with_its_scf": ["34.7 minutes on 32 vCPUs, with 16 GiB", "13.1 minutes on 32 vCPUs, with 15 GiB", "14.0 minutes on 32 vCPUs, with 15 GiB"]}, {"method": "RPA+ on HSE06's orbitals", "program": "dft", "how": "HSE06's value, plus the change from HSE06 to exact exchange with random-phase correlation and a local short-range correction, evaluated once on HSE06's orbitals. That is for the whole cell of 54 sites at 500 eV, without the cores' correlation, at the one k-point (½, ½, 0).", "known_error": "It missed 8 measured pair energies of halides by 0.12 eV on average (at worst 0.31 too high).", "formation_energy_eV": 1.47, "each_run_with_its_scf": ["37.2 minutes on 32 vCPUs, with 24 GiB", "16.2 minutes on 32 vCPUs, with 23 GiB", "15.7 minutes on 32 vCPUs, with 24 GiB"]}], "structures": {"about": "r²SCAN's places in the smaller cell, in Å, of the atoms near the change, in the perfect crystal and then with each defect.", "unit_cell_ang": [[4.328, 0.0, 0.0], [0.0, 4.328, 0.0], [0.0, 0.0, 4.328]], "supercell_ang": [[12.984, 0.0, 0.0], [0.0, 12.984, 0.0], [0.0, 0.0, 12.984]], "atoms": [["Cs 0.00 0.00 0.00 → absent"], ["Br 0.00 0.00 0.00 → absent"]]}, "run_times": ["r²SCAN relaxation of the crystal, in the DFT code (2 atoms): 10 s on 16 vCPUs (AMD EPYC).", "r²SCAN relaxation, in the DFT code, 4 runs (53 to 249 atoms): 16 to 157 s each on 16 vCPUs (AMD EPYC).", "r²SCAN single point, in the DFT code, 6 runs (53 to 250 atoms): 9 to 285 s each on 16 vCPUs (AMD EPYC).", "HSE06 single point, in the DFT code, 3 runs (53 to 54 atoms): 61 to 74 s each on 16 vCPUs (AMD EPYC).", "RPA+ single point, in the DFT code, 2 runs (54 atoms): 2,086 to 2,235 s each on 32 vCPUs (Intel Xeon).", "RPA+ single point on r²SCAN's orbitals, in the DFT code, 2 runs (53 atoms): 788 to 841 s each on 32 vCPUs (AMD EPYC).", "RPA+ single point on HSE06's orbitals, in the DFT code, 2 runs (53 atoms): 941 to 973 s each on 32 vCPUs (AMD EPYC)."]}